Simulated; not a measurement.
{"material": "amorphous Ge₈₄Pb₁₆ oxide", "nominal_atomic_percent": {"Ge": 29.58, "O": 64.79, "Pb": 5.63}, "how_its_cells_were_made": "The learned potential PET-MAD-S 1.6 cooled 6 melts of about 100 atoms (starting temperature 3100 to 3700 K) at 69 to 80 K/ps, with its pressure corrected to DFT's, to 45% of their starting temperature, and then to 300 K in a few ps. VASP, in r²SCAN+rVV10 without spin, then relaxed each glass's atoms and volume at 0 K. Springs kept the hot anions from pairing. So fast a quench leaves more disorder than a real glass has, and the composition may really crystallise or unmix.", "cell": "Number 3 of 6. One cell's values scatter about the glass's.", "atoms_in_the_cell": {"Ge": 29, "O": 64, "Pb": 6}, "structure": {"method": "A learned potential's quench, last relaxed in r²SCAN+rVV10 by our DFT code.", "cubic_cell_side_angstrom": 11.674, "positions_angstrom": {"Ge": [[7.48, 3.55, 2.77], [11.19, 9.15, 3.57], [11.11, 0.66, 7.57], [1.68, 2.41, 8.8], [3.85, 3.09, 6.49], [2.91, 6.06, 9.16], [10.08, 5.47, 11.44], [5.09, 9.61, 0.69], [0.07, 5.2, 8.6], [5.55, 5.86, 7.03], [3.4, 7.07, 0.2], [0.48, 7.55, 0.9], [2.36, 1.41, 4.6], [5.76, 3.54, 0.27], [3.26, 11.11, 2.69], [2.64, 3.46, 11.35], [8.34, 10.02, 0.25], [9.68, 3.5, 7.35], [7.41, 4.43, 5.12], [6.1, 10.39, 9.51], [7.17, 3.87, 8.92], [7.76, 1.26, 0.82], [11.44, 2.57, 0.39], [3.06, 10.24, 5.69], [0.26, 9.47, 6.8], [5.89, 8.97, 6.66], [0.28, 0.36, 2.59], [9.96, 0.59, 10.44], [6.05, 1.12, 7.43]], "O": [[0.56, 8.47, 2.36], [2.88, 3.34, 7.93], [9.83, 0.37, 8.73], [10.84, 6.38, 1.08], [8.48, 4.72, 3.67], [4.7, 10.96, 1.71], [8.9, 3.51, 8.95], [10.62, 5.0, 7.26], [1.71, 11.3, 1.82], [9.98, 10.74, 11.27], [9.26, 8.65, 0.73], [6.26, 9.05, 8.39], [10.98, 1.43, 1.62], [3.01, 7.54, 10.14], [6.15, 2.67, 8.27], [3.14, 9.88, 3.95], [5.47, 0.14, 8.76], [4.77, 10.23, 6.19], [6.69, 8.93, 0.78], [6.6, 4.4, 1.54], [4.71, 1.57, 6.39], [7.81, 11.29, 1.37], [2.65, 3.0, 5.23], [1.3, 3.32, 0.77], [3.56, 1.01, 3.4], [1.07, 0.93, 8.16], [8.45, 6.0, 11.49], [1.47, 6.14, 8.14], [6.42, 4.26, 10.48], [6.81, 5.96, 5.64], [2.55, 2.06, 10.29], [7.43, 0.45, 6.7], [6.97, 5.46, 8.17], [8.33, 2.15, 2.22], [4.84, 10.01, 10.66], [8.27, 3.54, 6.33], [10.21, 3.79, 0.21], [9.63, 8.41, 3.82], [10.62, 2.16, 6.78], [11.01, 11.05, 6.4], [2.11, 9.38, 6.9], [0.46, 9.1, 5.02], [4.06, 3.48, 0.62], [2.37, 0.17, 5.84], [10.82, 10.83, 3.11], [7.44, 9.07, 5.83], [0.34, 3.53, 9.07], [5.0, 7.47, 6.59], [8.65, 1.58, 11.03], [4.85, 6.15, 0.14], [6.16, 1.83, 0.4], [1.93, 6.53, 0.94], [2.44, 4.91, 10.39], [10.69, 8.25, 7.16], [0.75, 1.4, 3.92], [0.27, 9.89, 8.64], [0.44, 8.5, 11.12], [3.69, 8.61, 1.01], [10.91, 5.97, 9.94], [6.48, 3.23, 4.2], [4.86, 4.47, 6.2], [4.49, 5.78, 8.56], [7.65, 10.44, 10.3], [11.46, 1.49, 10.68]], "Pb": [[9.22, 7.3, 5.78], [6.5, 6.78, 10.39], [10.29, 8.7, 9.61], [8.24, 7.22, 2.0], [1.95, 9.89, 10.08], [8.45, 11.03, 5.14]]}}, "density": {"method": "The volume that VASP's r²SCAN+rVV10 gave after the learned potential's quench.", "known_error": "It was 4% from the measured density (root mean square) in 45 oxide glasses and dense films.", "g_per_cm3": 4.56}, "thermal_conductivity": {"method": "Calculated by the harmonic theory of Allen and Feldman, in r²SCAN+rVV10 without spin, by our plane-wave PAW DFT code. That relaxed the cell's atoms again at its volume, to 0.003 eV/Å, and found its force constants by perturbation theory, at 500 eV and Γ. They were interpolated to 4×4×4 wavevectors, with the long-ranged forces of the Born charges. A mode's diffusivity sums its couplings to the others by the heat flux, and we gave that sum's delta function a Gaussian's standard deviation of 1 meV, which is four spacings of the lower half of the modes. The modes have Bose–Einstein statistics, and the structure is frozen at every temperature. Anharmonicity, the long free paths of sound waves, any electrons' heat and a film's interfaces are left out.", "known_error": "It usually reads low, and it failed its check on films. For about 55 bulk oxide glasses at room temperature, it gave a median 0.8 of the measured value, and 0.65 to 1.1 for eight in ten. About a quarter of those were measured as diffusivities, which we multiplied by our own heat capacities. For 19 oxide and nitride films the median was 0.8 too, but that range was 0.5 to 1.6, and it predicted the changes between one laboratory's films no better than assuming none. In–Zn and In–Ga–Zn oxides read 0.45 to 0.75, and no oxide of Hf or Zr could be checked. Other temperatures are nearly unchecked, and the cold values can be much lower still, as Si₃N₄'s was at 100 K.", "at_300_k_w_per_m_k": 0.476, "along_x_y_and_z_at_300_k_w_per_m_k": [0.486, 0.434, 0.508], "by_temperature_w_per_m_k": {"100 K": 0.302, "150 K": 0.377, "200 K": 0.422, "250 K": 0.453, "300 K": 0.476, "400 K": 0.506, "500 K": 0.523, "600 K": 0.534}}, "dielectric_response": {"method": "Perturbation theory in r²SCAN+rVV10 by our DFT code, on a shifted 2×2×2 mesh, with the ions' part from the harmonic modes at Γ. One soft mode can dominate that part in a cell.", "known_error": "These weren't themselves checked against measurements. In 356 oxide cells both constants were a median 2% above those of a method in VASP, whose static constant erred by about 25% against measured oxides. That one was 1.6 to 1.8 times too high for five of nine films with much La or Zr, and only 0.4 to 0.6 of the four highest measured constants, those of Nb₂O₅, SrTa₂O₆, LaLuO₃ and a bismuth borate.", "electronic_dielectric_constant": 3.0, "static_dielectric_constant": 8.39, "mean_born_charges_e": {"Ge": 3.35, "O": -1.77, "Pb": 2.75}}, "run_times": ["r²SCAN+rVV10 relaxation, perturbation theory with a field and Allen–Feldman sums in our DFT code (99 atoms): 907 s on 16 vCPUs (AMD EPYC)."]}